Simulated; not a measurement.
{"formula": "YScO3", "space_group": "Ibca", "property": "core-level binding energy in X-ray photoemission", "of": {"line": "O 1s"}, "method": {"name": "HSE06 without the valence electrons' spin–orbit coupling, with a core electron taken out of one atom in a supercell of 40 atoms, and the valence electrons relaxed (ΔSCF)", "program": "dft", "known_error": "In our tests without moments, this calculation in HSE06 missed 25 measured lines of B to Ti by 0.45 eV on average, mostly on the low side."}, "notes": ["The hole leaves the supercell charged. The DFT code adds 0.64 eV for its periodic images, with the electrons' permittivity of 4.0 that it gives in r²SCAN.", "Counted from the valence band's top, an energy tells as much of that top as of the atom's charge, and a spectrum that is counted from the Fermi level would lie higher.", "The sites of O are numbered as the structure lists them, and a value without a site is the mean over its atoms.", "The energies are the calculation's own, with no measured line to set their scale. In the supercell, the DFT code's search for a lower state of the electrons was off. Satellites, vibrations and surfaces are left out.", "The remaining notes are on the crystal's structure and ground state.", "The gap in r²SCAN is typically 20 to 30% too narrow, by our tests."], "caution": "The crystal's structure or ground state is in some doubt; see the notes after the results.", "structure": {"cell": {"a": 10.187, "b": 10.213, "c": 10.293}, "sites": [["Y", "8d", 0.25, 0.0322, 0], ["Y", "8e", 0, 0.25, 0.0361], ["Sc", "8b", 0.25, 0.25, 0.25], ["Sc", "8c", 0.4626, 0, 0.25], ["O", "16f", 0.1098, 0.1505, 0.8744], ["O", "16f", 0.1163, 0.1082, 0.1616], ["O", "16f", 0.1577, 0.1224, 0.6182]], "relaxed_in": "r²SCAN", "starting_structure": "an ordered model of a disordered alloy, made by putting other elements into a structure from the Materials Project or the Crystallography Open Database and relaxing it with the learned potential PET-OMat"}, "values": {"binding_energy_from_the_valence_band_top_eV": 526.12, "binding_energy_from_the_valence_band_top_by_site_eV": {"O1": 526.12, "O2": 526.05, "O3": 526.18}, "counted_from": "the valence band's top"}, "ground_state": {"method": "r²SCAN", "program": "dft", "energy_above_hull_meV_per_atom": 38, "magnetic_order": "none"}, "notes_on_the_results": {"notes": ["The same calculation in plain r²SCAN gives a mean of 527.53 eV. Part of that difference is the core's own, and alike in all of the element's crystals.", "The remaining notes are on the crystal's structure and ground state.", "Another structure of this formula, one from the Materials Project in space group Pnma, lies 23 meV per atom below the crystal."]}, "run_times": {"this_property": ["HSE06 single point (40 atoms, 2×2×2 k-mesh): 28 s on 16 vCPUs (AMD EPYC).", "r²SCAN DFPT permittivity and Born charges with their ground state (40 atoms, 3×3×3 k-mesh, further k-points of its own for the field's response): 45 s on 16 vCPUs (AMD EPYC).", "pydefect, image-charge correction: 2 s on 4 vCPUs (Intel Xeon).", "HSE06 ΔSCF core-level binding energy from a ground state and a spin-polarised core-hole run, 3 runs (40 atoms, 2×2×2 k-mesh): 14 to 17 min each on 16 vCPUs (AMD EPYC), summing to 47 min.", "r²SCAN single point (40 atoms, 2×2×2 k-mesh): 20 s on 4 vCPUs (AMD EPYC).", "r²SCAN ΔSCF core-level binding energy from a ground state and a spin-polarised core-hole run, 3 runs (40 atoms, 2×2×2 k-mesh): 33 to 43 s each on 16 vCPUs (AMD EPYC), summing to 1.8 min.", "Together these used 13 vCPU-hours."]}}